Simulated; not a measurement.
{"formula": "Zr2CoGa3", "space_group": "Cm", "property": "altermagnetism and spin splitting", "method": {"name": "r²SCAN", "program": "dft", "known_error": "Its classing of a given order agreed with a second analysis for all 137 antiferromagnets in our tests, so it is as sure as the calculated order and structure."}, "notes": ["The remaining notes are on the crystal's structure and ground state.", "r²SCAN puts the magnetic metals Cr, Fe and Co too low in energy beside many of their compounds, so one that has been made can seem unstable, most of all where that element is among its competing phases.", "A non-collinear magnetic order, of which none was calculated, may be lower.", "r²SCAN can give a metal moments that are too large, or that the real one lacks, and can choose the wrong order."], "caution": "The crystal's structure or ground state is in some doubt; see the notes after the results.", "values": {"is_altermagnet": false, "largest_spin_moment_within_a_sphere_μB": 1.31}, "structure": {"cell": {"a": 9.831, "b": 4.137, "c": 6.514, "beta": 131.06}, "sites": [["Zr", "2a", 0, 0, 0], ["Zr", "2a", 0.0829, 0, 0.5863], ["Co", "2a", 0.3759, 0, 0.5966], ["Ga", "2a", 0.3778, 0, 0.1887], ["Ga", "2a", 0.6932, 0, 0.9714], ["Ga", "2a", 0.7144, 0, 0.4246]], "relaxed_in": "r²SCAN", "starting_structure": "a calculated one from the Materials Project"}, "ground_state": {"method": "r²SCAN", "program": "dft", "energy_above_hull_meV_per_atom": 50, "magnetic_order": "antiferromagnetic"}, "notes_on_the_results": {"notes": ["In the calculated order, spins are opposed in all of the Co–Co pairs at 4.14 Å and in half at 5.33 Å. The real crystal's pattern can be another.", "It isn't an altermagnet, since a translation takes one spin's atoms to the other's, which makes the two spins' bands the same at every k-point. None of the orders that were searched is one.", "The remaining notes are on the crystal's structure and ground state.", "Learned potentials relaxed some other structures of this formula and put them higher, and DFT didn't calculate them, so one may still be lower.", "In its magnetic order, a distortion shifts atoms by up to 0.01 Å, which is averaged out in the structure that is given."]}}